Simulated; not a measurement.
{"formula": "SrAs2O4", "space_group": "C2", "property": "one free layer's structure and bands, and the energy to peel it off the crystal", "method": {"name": "r²SCAN+rVV10, with HSE06 for the gap that is marked so", "program": "dft", "known_error": "In our tests its exfoliation energies lay within the wide scatter of measurements for three crystals and 35% under the one measurement for a fourth, the gaps of 11 monolayers were on average a fifth narrower than tunnelling spectra give on a substrate (which itself narrows them), and the ionisation energies of three dichalcogenides were within 0.15 eV of the usual values on a substrate, so that with the narrow gaps their affinities came out 0.4 to 0.6 eV too large, while wide-gap BN's ionisation energy was 1.5 eV too small. Those tests were all without HSE06."}, "notes": ["X lies along the layer's a, and Y along its b.", "The layer's values leave out spin–orbit coupling.", "The layer was relaxed with about 14 Å of vacuum between its images, keeping its symmetry, and wasn't tested for distortions or unstable vibrations. Its cell is converged to about 0.3% by its stress, with any steps made between relaxations in fixed cells.", "The space group and the ground state are the bulk crystal's, as are the sizes of the errors in the later notes, though their warnings about the method hold for the layer too.", "The remaining notes are on the crystal's structure and ground state.", "The gap in r²SCAN+rVV10 is typically 20 to 30% too narrow, by our tests."], "caution": "Some of these results are doubtful; see the notes after them.", "values": {"exfoliation_energy_meV_per_Å2": 12.9, "exfoliation_energy_meV_per_atom": 26, "exfoliation_energy_from_a_better_stacking_meV_per_Å2": 13.3, "layer_band_gap_eV": 4.33, "layer_gap_is_direct": null, "layer_least_direct_gap_eV": 4.38, "layer_least_direct_gap_at": "Y", "layer_band_gap_hse06_eV": 5.23, "layer_ionisation_energy_eV": 6.22, "layer_electron_affinity_eV": 1.89, "layer_magnetic_order": "none", "layer_thickness_between_outermost_nuclei_Å": 5.53, "layer_strain_when_freed_percent": 0.2, "layer_spacing_in_the_crystal_Å": 8.77, "shortest_contact_between_layers_Å": 3.53}, "structure": {"free_layer": {"layer_group_in_its_standard_setting": "p2_111", "cell": {"a": 4.443, "b": 6.326, "gamma": 90.0}, "columns": ["element", "x", "y", "height_Å"], "atoms": [["Sr", 0.0181, 0.7518, -0.069], ["Sr", 0.5181, 0.2482, 0.069], ["As", 0.9831, 0.3073, -2.766], ["As", 0.4804, 0.9494, -2.718], ["As", 0.9804, 0.0506, 2.718], ["As", 0.4831, 0.6927, 2.766], ["O", 0.5881, 0.2295, -2.565], ["O", 0.0884, 0.0278, -2.483], ["O", 0.0247, 0.4072, -1.178], ["O", 0.5281, 0.8771, -1.069], ["O", 0.0281, 0.1228, 1.069], ["O", 0.5247, 0.5928, 1.178], ["O", 0.5884, 0.9722, 2.483], ["O", 0.0881, 0.7705, 2.565]], "relaxed_in": "r²SCAN+rVV10"}, "bulk_crystal": {"cell": {"a": 17.57, "b": 4.435, "c": 6.315, "beta": 93.12}, "sites": [["Sr", "4c", 0.2462, 0, 0.2501], ["As", "4c", 0.0954, 0.4641, 0.4253], ["As", "4c", 0.0915, 0.9651, 0.7835], ["O", "4c", 0.1049, 0.5706, 0.7074], ["O", "4c", 0.1067, 0.0702, 0.5047], ["O", "4c", 0.1821, 0.0103, 0.8969], ["O", "4c", 0.1896, 0.5083, 0.3677]], "relaxed_in": "r²SCAN+rVV10", "starting_structure": "a guess, made by putting other elements into another crystal's structure, and relaxing or resizing it with learned potentials"}}, "ground_state": {"method": "r²SCAN+rVV10", "program": "dft", "energy_above_hull_meV_per_atom": 13, "magnetic_order": "none"}, "notes_on_the_results": {"notes": ["By an estimate from runs of rigid layers, the crystal would gain 0.5 meV/Å² by sliding its layers to another stacking.", "The layer's gap comes out indirect, with its valence top at Γ and its conduction bottom at Y, but by under 0.1 eV, too little for the method to settle.", "In HSE06, by the DFT code, at the same positions and without spin–orbit coupling, the layer's gap is 5.23 eV, direct or nearly so. The crystal's gap in HSE06 is 5.10 eV.", "The shortest contact between the crystal's layers is As–As, which may be partly a chemical bond, unlike those in the van der Waals crystals of our tests.", "The remaining notes are on the crystal's structure and ground state.", "Learned potentials relaxed some other structures of this formula and put them higher, and DFT didn't calculate them, so one may still be lower."]}, "run_times": {"this_property": ["r²SCAN+rVV10 single point, 13 runs (14 atoms): from 19 s (20 k-points, cell with vacuum) to 35 s (80 k-points) on 4 vCPUs (AMD EPYC), summing to 6.2 min.", "r²SCAN+rVV10 single point, 47 runs (14 atoms, 80 k-points): 8 to 14 s each on 16 vCPUs (AMD EPYC), summing to 8.5 min.", "r²SCAN+rVV10 relaxation in a fixed cell, 4 runs (14 atoms, 20 k-points, cell with vacuum): from 11 s (6 steps) to 16 s (8 steps) on 16 vCPUs (AMD EPYC), summing to 53 s.", "r²SCAN+rVV10 single point with band energies, 3 runs (14 atoms, 20 k-points, cell with vacuum): from 13 s (bands at 20 k-points) to 24 s (bands at 72 k-points) on 16 vCPUs (AMD EPYC), summing to 53 s.", "HSE06 single point with band energies, 2 runs (14 atoms): 29 s (25 k-points, bands at 3 k-points) and 33 s (15 k-points, bands at 2 k-points, cell with vacuum) on 16 vCPUs (AMD EPYC).", "Together these used 3.4 vCPU-hours."]}}